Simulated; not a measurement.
{"formula": "Hf4AuZnN2", "space_group": "P-6m2", "property": "plasma frequency and Fermi velocity", "method": {"name": "r²SCAN", "program": "The DFT code and BoltzTraP2 26.3.1", "known_error": "In our tests on 28 metals, its plasma frequencies missed the measured ones by 13% in the median and were mostly too high, most of all in the magnets Fe and FeSn, at 1.7 and 2.6 times the measured."}, "notes": ["BoltzTraP2 interpolated the bands from 2030 irreducible k-points. The sums over the Fermi surface are at 300 K, without spin–orbit coupling. The plasma frequency is Drude's, unscreened. All electrons are taken to have one mean free path λ, which isn't calculated. Correlations that make electrons heavier are left out."], "values": {"plasma_frequency_eV": 3.81, "rms_fermi_velocity_1e5_m_per_s": 4.35, "resistivity_times_mean_free_path_1e-16_ohm_m2": 17.1, "lowest_plasma_frequency_eV": 1.43, "highest_plasma_frequency_eV": 4.55, "resistivity_times_mean_free_path_along_best_axis_1e-16_ohm_m2": 12.4, "resistivity_times_mean_free_path_along_worst_axis_1e-16_ohm_m2": 67.5}, "structure": {"cell": {"a": 3.234, "c": 13.858}, "sites": [["Hf", "2g", 0, 0, 0.3407], ["Hf", "2h", "1/3", "2/3", 0.1616], ["Au", "1a", 0, 0, 0], ["Zn", "1d", "1/3", "2/3", 0.5], ["N", "2i", "2/3", "1/3", 0.2511]], "relaxed_in": "r²SCAN", "starting_structure": "a calculated one from the Open Quantum Materials Database"}, "ground_state": {"method": "r²SCAN", "program": "dft", "energy_above_hull_meV_per_atom": 103, "magnetic_order": "none"}, "notes_on_the_results": {"notes": ["The plasma frequency is 4.55 eV in the ab plane and 1.43 along c, with a root mean square of 3.81. On their own k-mesh, these sums have 0.46 states per eV and atom at the Fermi level.", "The resistivity times λ is 12.4 × 10⁻¹⁶ Ω m² in the ab plane and 67.5 along c, with a harmonic mean of 17.1."]}, "run_times": {"this_property": ["r²SCAN single point with band energies, 2 runs (8 atoms, 432 k-points): 16 s (bands at 72 k-points) and 22 s (bands at 132 k-points) on 4 vCPUs (AMD EPYC).", "r²SCAN single point with band energies, 7 runs (8 atoms, 432 k-points): from 10 s (bands at 320 k-points) to 32 s (bands at 2,030 k-points) on 16 vCPUs, summing to 2.2 min.", "BoltzTraP2, band interpolation and Boltzmann transport, 5 runs (8 atoms, 4 bands): from 5 s (72 irreducible k-points) to 50 s (2,030 irreducible k-points) on 4 vCPUs (AMD EPYC), summing to 79 s.", "Together these used 44 vCPU-minutes."]}}